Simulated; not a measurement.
{"material": "amorphous SiO₂/largely crystalline HfO₂ with an oxide layer of 75% La and 25% Sm", "family": "dipole layers between amorphous silica and largely crystalline hafnia", "design": {"dopant": "La", "codopant": "Sm", "share": 25}, "added_cations_1e14_per_cm2": {"La": 5.44, "Sm": 1.81}, "method": "Learned potentials made this structure. NEP89 quenched the two films, and PET-MAD relaxed them, and then, with every mass set to 25 u, melted the middle of the stack at 5000 K, held it at 3200 K for 4.5 ps, cooled it to 1400 K in 9 ps and then to 100 K, and relaxed it. r²SCAN in our DFT code at 500 eV (PAW, Γ point, dipole correction) then relaxed it for up to 12 steps, towards 0.12 eV/Å. Atoms tagged 0 stayed where the potentials put them, and those tagged 2 moved as one body. The undoped stacks' and crystalline oxides' values were calculated beforehand in our DFT code, with the same PAW files. A threshold shift is the vacuum step of a blank, which is the same stack with a layer of HfO₂, less this stack's. The learned potential is poor for open 4f shells, so it melted Y in place of Sm, and only the DFT relaxation tells the two apart. There Sm is trivalent, with its 4f electrons held in the core, so their levels are left out of the gap.", "check_against_measurements": "This method missed its check: for six elements, differences between mean shifts were 0.32 V off, where 0.25 was allowed and predicting no change gives 0.44. That supports a large change's direction, and not its size. The other quantities are unchecked. No measured shift was compared for Sm.", "limits": "There is no silicon channel, gate metal or fixed charge, and the layer was put at the interface by hand. The potentials have no explicit long-range electrostatics. PET-MAD's energies favour large dipoles more than r²SCAN's do, so it probably exaggerates differences between layers. The slab's free faces can set its gap. The melt's height is fixed by an assumed volume for each oxide, which the added thickness mostly repeats.", "note": "This is one small glass. Its step scatters from glass to glass by 0.6 to 1.2 V, depending on the layer, so only the mean of many is a prediction. A state's shares are as our DFT code divides it among the atoms, and another division would give other shares.", "caution": "Some of these results are doubtful; see the notes after them.", "zero_of_the_shifts": "The blank only adds HfO₂ to HfO₂, which should shift nothing, yet its vacuum step lies 0.26 ± 0.05 V from that of the stack with no layer, for an unknown cause. So the zero of these shifts is unsure by about that much, and those from the blank were mostly more negative than the measured ones.", "threshold_shift_of_all_cells_V": {"mean": -0.629, "standard_error": 0.072, "cells": 127, "mean_from_the_stack_with_no_layer": -0.373}, "r2SCAN": {"vacuum_step_hafnia_less_silica_eV": -0.964, "slab_gap_eV": 4.155, "highest_filled_state_shares": {"O": 0.95, "Si": 0.0, "Hf": 0.04, "Sm": 0.0, "La": 0.01}, "lowest_empty_state_shares": {"O": 0.44, "Si": 0.0, "Hf": 0.49, "Sm": 0.0, "La": 0.07}, "threshold_shift_V": -0.063, "largest_force_left_eV_per_angstrom": 0.102, "dopants": {"La": {"effective_coordination_number": 5.64, "oxygen_bond_angstrom": 2.448, "share_of_its_oxygens_on_Si": 0.59, "share_of_its_oxygens_on_Hf": 0.45}, "Sm": {"effective_coordination_number": 5.32, "oxygen_bond_angstrom": 2.306, "share_of_its_oxygens_on_Si": 0.75, "share_of_its_oxygens_on_Hf": 0.33}}, "Si_O_Si_bridges": 41, "oxygens_on_one_Si": 15, "O_O_bonds": 0}, "structure_from_the_learned_potentials": {"cell_angstrom": [10.5, 10.5, 30.0], "elements": "O Si O Si O O O O O O Si O Si O O O O Si O Si O O O Si O O Si O O O O Si Si Si O O Si O Si O O O O O O O Si Si Si O Si O Si Si O Si O O O O Si O Si Si O O O O O O Si O O Hf O O O O O O O Hf O O Hf O O Hf Hf Hf Hf O O O O O Hf O O O O O Hf O Hf Hf Hf O Hf O Hf Hf O O O Hf O Hf Hf O O O O Hf O O O O O O Hf O O Hf O O Hf O O Hf Hf O O O Sm La O La O O La La O O O O La La O O Sm O O O", "tags": "10001100010110110101101110011001111100011100111000100111100001000000010011211212221112221112221121211221212112211211211221221222211222112112221111111111111111111111", "positions_angstrom": [[1.093, 2.967, 10.663], [8.499, 0.38, 6.714], [6.005, 5.307, 8.306], [9.253, 5.872, 7.249], [6.838, 1.985, 12.494], [6.933, 3.534, 10.252], [2.183, 1.842, 8.494], [8.112, 10.235, 8.157], [0.698, 2.908, 6.574], [6.289, 9.046, 9.668], [9.8, 2.844, 7.421], [10.468, 4.379, 12.803], [0.961, 1.758, 9.584], [5.594, 0.103, 7.687], [2.155, 2.898, 14.912], [8.663, 0.546, 11.462], [1.512, 9.627, 8.163], [6.381, 8.235, 11.052], [10.091, 1.973, 8.758], [9.028, 7.303, 10.083], [4.54, 4.417, 10.186], [7.318, 10.379, 5.702], [6.76, 1.103, 9.91], [4.092, 4.736, 11.723], [8.988, 2.983, 11.316], [7.854, 5.862, 6.416], [1.434, 7.113, 6.399], [10.438, 9.371, 12.513], [2.68, 8.261, 10.148], [1.994, 0.681, 6.134], [9.397, 4.352, 7.787], [0.052, 9.716, 14.131], [9.928, 10.103, 11.126], [3.091, 3.964, 15.715], [9.828, 6.371, 11.115], [6.838, 8.976, 12.373], [5.011, 2.874, 6.499], [5.503, 6.865, 6.198], [4.252, 7.87, 6.206], [7.478, 7.034, 10.696], [2.715, 8.233, 12.827], [0.71, 0.395, 10.456], [9.069, 6.907, 8.512], [4.816, 9.271, 5.49], [2.963, 5.968, 11.625], [4.923, 7.613, 11.264], [5.306, 5.721, 14.367], [2.5, 8.381, 8.555], [2.096, 2.129, 6.89], [8.59, 2.023, 6.691], [3.341, 7.598, 11.499], [5.71, 4.23, 5.918], [5.738, 3.947, 9.182], [0.034, 3.042, 11.924], [7.336, 1.424, 17.704], [7.583, 2.0, 11.033], [0.454, 1.846, 12.904], [1.685, 7.072, 8.019], [0.053, 6.23, 6.281], [9.991, 10.393, 6.408], [1.025, 9.971, 6.633], [5.337, 5.434, 12.68], [6.66, 10.376, 8.869], [6.28, 5.552, 6.705], [3.852, 8.416, 7.673], [5.303, 1.534, 5.617], [3.381, 3.003, 6.465], [5.571, 2.79, 8.043], [1.128, 8.597, 5.804], [4.067, 3.196, 16.71], [5.718, 0.02, 6.064], [2.946, 6.941, 5.714], [1.291, 2.173, 20.103], [7.962, 0.151, 19.185], [6.43, 9.158, 22.69], [6.751, 9.044, 18.623], [4.36, 9.124, 17.433], [6.428, 3.911, 22.691], [7.607, 7.133, 16.816], [8.181, 3.585, 24.502], [8.18, 8.837, 24.503], [4.678, 5.026, 22.985], [1.864, 9.877, 17.745], [2.038, 5.052, 16.319], [8.743, 2.882, 17.757], [9.929, 9.159, 22.686], [1.187, 1.143, 24.45], [8.179, 10.274, 22.976], [1.128, 5.238, 18.026], [3.44, 2.708, 20.064], [10.209, 3.317, 20.645], [9.932, 1.185, 22.495], [4.681, 1.143, 24.449], [2.926, 3.912, 22.692], [4.124, 7.662, 19.983], [9.149, 1.774, 19.656], [4.68, 10.273, 22.977], [4.634, 5.064, 20.873], [1.177, 3.583, 24.51], [9.283, 0.134, 14.552], [2.815, 4.37, 19.085], [6.429, 6.436, 22.5], [2.929, 7.689, 24.081], [6.891, 6.64, 19.807], [2.928, 2.436, 24.077], [6.06, 8.399, 16.573], [9.93, 2.439, 24.078], [9.078, 6.22, 14.063], [0.687, 0.528, 18.856], [1.175, 8.836, 24.504], [1.179, 5.024, 22.984], [8.487, 5.607, 15.792], [8.287, 4.337, 20.88], [2.932, 1.189, 22.489], [7.843, 9.59, 20.862], [2.921, 6.061, 20.392], [4.675, 3.583, 24.505], [6.117, 8.368, 20.586], [3.268, 9.511, 19.369], [9.932, 3.908, 22.69], [8.172, 1.146, 24.447], [3.484, 1.09, 18.938], [1.185, 6.396, 24.453], [1.178, 10.275, 22.976], [10.002, 6.13, 17.141], [2.934, 6.439, 22.497], [2.928, 9.164, 22.695], [9.929, 6.435, 22.5], [8.181, 6.395, 24.455], [10.144, 4.082, 18.793], [6.542, 4.557, 19.944], [6.427, 1.186, 22.491], [4.68, 8.833, 24.503], [6.43, 7.687, 24.082], [1.646, 6.852, 18.995], [5.168, 7.205, 15.085], [9.93, 7.691, 24.079], [7.429, 4.37, 18.152], [5.393, 2.877, 19.753], [6.427, 2.438, 24.075], [8.181, 5.025, 22.982], [4.679, 6.392, 24.459], [9.579, 9.723, 18.638], [10.48, 1.708, 17.285], [0.111, 2.087, 15.114], [4.994, 1.211, 16.972], [3.985, 4.893, 14.73], [0.688, 6.629, 13.038], [1.32, 0.146, 14.592], [6.553, 9.951, 15.595], [8.9, 7.343, 18.785], [2.93, 1.432, 13.221], [1.606, 9.944, 20.396], [0.441, 8.296, 14.791], [4.802, 9.951, 20.752], [3.96, 0.4, 14.99], [7.973, 5.024, 12.288], [2.709, 9.028, 15.627], [1.116, 4.892, 20.94], [6.752, 5.104, 14.754], [7.323, 0.122, 13.564], [3.564, 3.402, 12.386], [9.065, 3.599, 15.877], [9.484, 8.85, 10.193]]}, "structure_after_r2SCAN": {"cell_angstrom": [10.5, 10.5, 30.0], "elements": "O Si O Si O O O O O O Si O Si O O O O Si O Si O O O Si O O Si O O O O Si Si Si O O Si O Si O O O O O O O Si Si Si O Si O Si Si O Si O O O O Si O Si Si O O O O O O Si O O Hf O O O O O O O Hf O O Hf O O Hf Hf Hf Hf O O O O O Hf O O O O O Hf O Hf Hf Hf O Hf O Hf Hf O O O Hf O Hf Hf O O O O Hf O O O O O O Hf O O Hf O O Hf O O Hf Hf O O O Sm La O La O O La La O O O O La La O O Sm O O O", "tags": "10001100010110110101101110011001111100011100111000100111100001000000010011211212221112221112221121211221212112211211211221221222211222112112221111111111111111111111", "positions_angstrom": [[1.139, 2.988, 10.586], [8.499, 0.38, 6.714], [6.005, 5.307, 8.306], [9.253, 5.872, 7.249], [6.984, 2.167, 12.447], [6.954, 3.536, 10.199], [2.183, 1.842, 8.494], [8.112, 10.235, 8.157], [0.698, 2.908, 6.574], [6.246, 9.043, 9.642], [9.8, 2.844, 7.421], [10.555, 4.19, 12.905], [0.964, 1.744, 9.56], [5.594, 0.103, 7.687], [2.512, 2.537, 14.553], [8.676, 0.566, 11.346], [1.512, 9.627, 8.163], [6.345, 8.212, 11.016], [10.091, 1.973, 8.758], [9.0, 7.26, 10.092], [4.5, 4.404, 10.104], [7.318, 10.379, 5.702], [6.729, 1.104, 9.916], [4.009, 4.652, 11.63], [9.063, 3.012, 11.168], [7.854, 5.862, 6.416], [1.434, 7.113, 6.399], [10.411, 9.325, 12.438], [2.677, 8.271, 10.147], [1.994, 0.681, 6.134], [9.397, 4.352, 7.787], [0.067, 9.685, 14.051], [9.928, 10.084, 11.067], [3.116, 3.746, 15.422], [9.782, 6.285, 11.101], [6.782, 9.004, 12.312], [5.011, 2.874, 6.499], [5.503, 6.865, 6.198], [4.252, 7.87, 6.206], [7.445, 7.018, 10.684], [2.696, 8.123, 12.802], [0.726, 0.352, 10.382], [9.069, 6.907, 8.512], [4.816, 9.271, 5.49], [2.895, 5.895, 11.532], [4.894, 7.56, 11.233], [5.152, 5.667, 14.247], [2.5, 8.381, 8.555], [2.096, 2.129, 6.89], [8.59, 2.023, 6.691], [3.312, 7.51, 11.458], [5.71, 4.23, 5.918], [5.738, 3.947, 9.182], [0.076, 2.993, 11.837], [7.278, 1.225, 17.492], [7.66, 2.008, 10.959], [0.474, 1.682, 12.661], [1.685, 7.072, 8.019], [0.053, 6.23, 6.281], [9.991, 10.393, 6.408], [1.025, 9.971, 6.633], [5.234, 5.345, 12.589], [6.66, 10.376, 8.869], [6.28, 5.552, 6.705], [3.852, 8.416, 7.673], [5.303, 1.534, 5.617], [3.381, 3.003, 6.465], [5.571, 2.79, 8.043], [1.128, 8.597, 5.804], [4.24, 3.198, 16.4], [5.718, 0.02, 6.064], [2.946, 6.941, 5.714], [1.305, 1.958, 19.747], [7.943, -0.091, 18.904], [6.406, 8.839, 22.332], [6.689, 8.841, 18.389], [4.343, 9.008, 17.178], [6.403, 3.592, 22.333], [7.584, 6.986, 16.668], [8.156, 3.266, 24.144], [8.155, 8.518, 24.145], [4.653, 4.706, 22.627], [1.87, 9.698, 17.434], [1.686, 4.322, 16.012], [8.717, 2.613, 17.441], [9.904, 8.84, 22.328], [1.162, 0.824, 24.092], [8.154, 9.955, 22.619], [1.031, 4.911, 17.766], [3.437, 2.553, 19.756], [10.181, 3.004, 20.328], [9.907, 0.866, 22.138], [4.656, 0.824, 24.091], [2.902, 3.593, 22.334], [4.106, 7.406, 19.617], [9.154, 1.481, 19.371], [4.656, 9.954, 22.62], [4.571, 4.73, 20.511], [1.152, 3.264, 24.152], [9.334, 0.128, 14.484], [2.801, 4.165, 18.701], [6.405, 6.116, 22.142], [2.904, 7.37, 23.723], [6.894, 6.395, 19.483], [2.904, 2.117, 23.719], [6.069, 8.271, 16.408], [9.905, 2.12, 23.72], [8.915, 6.004, 13.993], [0.667, 0.299, 18.519], [1.15, 8.517, 24.146], [1.154, 4.705, 22.626], [8.286, 5.348, 15.734], [8.225, 4.036, 20.513], [2.907, 0.87, 22.131], [7.879, 9.283, 20.54], [2.894, 5.83, 20.026], [4.65, 3.264, 24.147], [6.097, 8.1, 20.26], [3.25, 9.312, 19.05], [9.908, 3.589, 22.333], [8.147, 0.827, 24.089], [3.494, 0.889, 18.674], [1.161, 6.077, 24.095], [1.153, 9.956, 22.618], [9.947, 5.874, 16.892], [2.909, 6.12, 22.139], [2.903, 8.844, 22.337], [9.904, 6.116, 22.142], [8.156, 6.076, 24.097], [10.044, 3.835, 18.523], [6.529, 4.342, 19.535], [6.403, 0.867, 22.133], [4.656, 8.514, 24.145], [6.405, 7.368, 23.724], [1.558, 6.583, 18.67], [5.113, 7.18, 14.881], [9.905, 7.372, 23.721], [7.445, 4.218, 17.741], [5.368, 2.672, 19.249], [6.402, 2.119, 23.717], [8.156, 4.706, 22.624], [4.655, 6.073, 24.101], [9.544, 9.502, 18.272], [10.485, 1.57, 17.028], [0.296, 2.216, 14.858], [4.98, 1.104, 16.737], [3.696, 5.05, 14.616], [0.554, 6.529, 13.039], [1.408, 0.055, 14.384], [6.627, 9.864, 15.584], [9.005, 7.174, 18.552], [2.985, 1.148, 12.809], [1.553, 9.696, 20.076], [0.41, 8.237, 14.695], [4.783, 9.678, 20.441], [4.178, 0.198, 14.539], [7.824, 4.865, 12.274], [2.836, 8.89, 15.251], [1.111, 4.601, 20.581], [6.522, 4.942, 14.7], [7.279, 0.182, 13.561], [3.56, 3.274, 12.229], [8.906, 3.361, 15.596], [9.458, 8.81, 10.171]]}, "notes_on_the_results": {"known_limit": "Where our DFT code holds a lanthanide's 4f shell in the core, it uses pslibrary's PAW files with an added f projector. That projector was set by agreement with VASP, so a repeat in VASP isn't wholly independent. "}, "run_times": ["melt and quench of 2 cells with the learned potential PET-MAD, 64 runs (164 atoms): 2,258 to 6,462 s each on 4 vCPUs (AMD EPYC, Intel Xeon).", "r²SCAN relaxation in our DFT code, 128 runs (164 atoms): 135 to 974 s each on 16 vCPUs (AMD EPYC, Intel Xeon).", "HSE06 single point in our DFT code, 4 runs (164 atoms): 419 to 680 s each on 16 vCPUs (AMD EPYC, Intel Xeon)."]}